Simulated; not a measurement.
{"formula": "Ag2SnTeS2", "space_group": "Imm2", "property": "refractive index and optical absorption", "method": {"name": "r²SCAN+rVV10 by independent particles, moved to HSE06's gap, without excitons, local fields, phonons or spin–orbit coupling", "program": "dft", "known_error": "In our tests on 54 crystals with direct gaps over 1.2 eV, it missed the refractive index measured below the gap by 3% on average, while Abbe numbers were about a quarter too high, and absorption near the edge was often only half the measured."}, "notes": ["The onsets share the error of HSE06's gap. In our tests on 80 compounds of Cu or Ag, HSE06 missed the measured gap by 0.35 eV on average, and was usually too narrow.", "The remaining notes are on the crystal's structure and ground state.", "The ground state's two gaps alone don't show whether spin–orbit coupling has inverted the bands.", "r²SCAN+rVV10 puts Cu's and Ag's filled d levels too high, so such a compound's gap is typically 0.6 to 1.1 eV too narrow, and can close."], "caution": "Some of these results are doubtful; see the notes after them.", "structure": {"cell": {"a": 4.295, "b": 12.354, "c": 6.049}, "sites": [["Ag", "4d", 0, 0.3155, 0], ["Sn", "2a", 0, 0, 0.0823], ["Te", "2b", 0, 0.5, 0.2836], ["S", "4d", 0, 0.166, 0.2857]], "relaxed_in": "r²SCAN+rVV10", "starting_structure": "a calculated one, made by putting other elements into a structure from the Materials Project or the Crystallography Open Database and relaxing it with the learned potential PET-OMat"}, "values": {"refractive_index_at_long_wavelengths": 2.89, "electronic_permittivity": 8.37, "refractive_index_at_589_nm": 3.13, "refractive_index_at_589_nm_by_polarisation": {"along a": 3.04, "along b": 3.18, "along c": 3.18}, "birefringence_at_long_wavelengths": 0.138, "birefringence_at_589_nm": 0.145, "abbe_number": null, "onset_of_direct_absorption_at_1_per_μm_eV": 1.0, "onset_above_band_gap_eV": 0.06, "onset_of_direct_absorption_at_10_per_μm_eV": 2.03, "direct_absorption_at_589_nm_per_μm": 11, "efficiency_of_an_ideal_solar_cell_0.5_μm_thick_by_direct_absorption_percent": 28.4}, "ground_state": {"method": "r²SCAN+rVV10", "program": "dft", "energy_above_hull_meV_per_atom": 67, "magnetic_order": "none"}, "notes_on_the_results": {"notes": ["Every transition is moved up by 0.60 eV, which makes the least direct gap 0.94 eV, as in HSE06. That is also its band gap.", "The transition across r²SCAN+rVV10's least direct gap, at Γ, is allowed: its Kane energy 2|p|²/m is 1.6 eV, as a mean over polarisations (4.7 along a, 0.00 along b and 0.00 along c).", "Some polarisation reaches 1 per μm at 0.94 eV, and at 1.33 eV all of them do, a spread of 0.39 eV. By axis, it is first reached at 0.94 eV along a, 1.33 eV along b and 1.17 eV along c.", "Up to 8 eV, the mean ε₂, smoothed, has peaks of 7.0 at 2.7 eV, 8.6 at 5.2 eV and 7.3 at 7.1 eV.", "Light of 589 nm lies above the direct gap, so the index there is the real part of a complex one, which we haven't tested and which can change fast with the wavelength. The mean index rises by 0.1781 from 656 to 486 nm, for an Abbe number of 11.9, which doesn't count, since the crystal absorbs at or near those wavelengths.", "Sunlight (AM1.5G) offers 51.5 mA/cm² above the band gap of 0.94 eV, of which a film 500 nm thick on a mirror, with no reflection at its front, absorbs 47.5. With only the radiative loss of a perfect absorber with that gap, a film's efficiency would be 28.4%. That is as uncertain as the absorption near the edge.", "The shift exceeds the gap that it corrects, so the strength of the absorption near the edge is uncertain. If p, d or f levels of Te form a band edge, spin–orbit coupling mixes them, which can shrink the spread between polarisations."]}, "run_times": {"this_property": ["HSE06 single point with band energies (6 atoms, 135 k-points, bands at 4 k-points): 60 s on 16 vCPUs (AMD EPYC).", "HSE06 single point (6 atoms, 135 k-points): 40 s on 16 vCPUs (AMD EPYC).", "r²SCAN+rVV10 single point with independent-particle optics, 2 runs (6 atoms, 192 k-points): 23 s (1 k-point for the optics, 9 empty bands) and 3.3 min (30 empty bands) on 4 vCPUs (AMD EPYC).", "Together these used 41 vCPU-minutes."]}}